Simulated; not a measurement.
{"formula": "Pd6Zn5Si", "space_group": "Immm", "property": "plasma frequency and Fermi velocity", "method": {"name": "r²SCAN", "program": "The DFT code and BoltzTraP2 26.3.1", "known_error": "In our tests on 28 metals, its plasma frequencies missed the measured ones by 13% in the median and were mostly too high, most of all in the magnets Fe and FeSn, at 1.7 and 2.6 times the measured."}, "notes": ["BoltzTraP2 interpolated the bands from 4163 irreducible k-points. The sums over the Fermi surface are at 300 K, without spin–orbit coupling. The plasma frequency is Drude's, unscreened. All electrons are taken to have one mean free path λ, which isn't calculated. Correlations that make electrons heavier are left out."], "structure": {"cell": {"a": 4.058, "b": 6.813, "c": 12.058}, "sites": [["Pd", "4g", 0, 0.2788, 0], ["Pd", "8l", 0, 0.2354, 0.3375], ["Zn", "2b", 0, 0.5, 0.5], ["Zn", "4i", 0, 0, 0.1582], ["Zn", "4j", 0.5, 0, 0.318], ["Si", "2c", 0.5, 0.5, 0]], "relaxed_in": "r²SCAN", "starting_structure": "a calculated one from the Alexandria database"}, "values": {"plasma_frequency_eV": 5.9, "rms_fermi_velocity_1e5_m_per_s": 7.3, "resistivity_times_mean_free_path_1e-16_ohm_m2": 11.9, "lowest_plasma_frequency_eV": 5.01, "highest_plasma_frequency_eV": 6.79, "resistivity_times_mean_free_path_along_best_axis_1e-16_ohm_m2": 9.61, "resistivity_times_mean_free_path_along_worst_axis_1e-16_ohm_m2": 15.5}, "ground_state": {"method": "r²SCAN", "program": "dft", "energy_above_hull_meV_per_atom": 14, "magnetic_order": "none"}, "notes_on_the_results": {"notes": ["The plasma frequency is 6.79 eV along b, 5.75 along a and 5.01 along c, with a root mean square of 5.90. On their own k-mesh, these sums have 0.35 states per eV and atom at the Fermi level.", "The resistivity times λ is 9.61 × 10⁻¹⁶ Ω m² along b, 11.9 along a and 15.5 along c, with a harmonic mean of 11.9."]}, "run_times": {"this_property": ["r²SCAN single point with band energies, 13 runs (12 atoms, 300 k-points): from 13 s (bands at 93 k-points) to 33 s (bands at 1,040 k-points) on 16 vCPUs (AMD EPYC), summing to 5.2 min.", "BoltzTraP2, band interpolation and Boltzmann transport, 4 runs (12 atoms, 7 bands): from 10 s (93 irreducible k-points) to 20 s (1,513 irreducible k-points) on 4 vCPUs (AMD EPYC), summing to 59 s.", "BoltzTraP2, band interpolation and Boltzmann transport (12 atoms, 7 bands, 4,163 irreducible k-points): 66 s on 32 vCPUs (AMD EPYC).", "Together these used 2.0 vCPU-hours."]}}